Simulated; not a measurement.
{"formula": "Ta3GaC2", "space_group": "P6_3/mmc", "property": "surface energy and work function", "of": {"face": "(0 0 0 1)", "terminations": ["Ga, with Ta at 2.17 Å beneath it as cut", "Ta, with C at 1.26 Å beneath it as cut"]}, "method": {"name": "r²SCAN on a slab", "program": "dft", "known_error": "In our r²SCAN tests, work functions were 0.2 eV too low on average and up to 0.7 (37 faces of 16 crystals), and five elements' mean surface energies within 21% of measurement; compounds' are untested."}, "notes": ["The surface stress is rough: in our test on one face of a metal, it went from 0.8 to 1.9 N/m with the mesh and the thickness.", "The cut breaks 36.2 Ta–Ga (2.81 Å) bonds per nm², for the two new faces together.", "The slab's two sides differ, so its energy and stress are their means, and any pair of numbers is in the order of the terminations.", "The slab is bare and stoichiometric. A learned potential (PET-OMat) chose its cut and starting positions, from which r²SCAN relaxed it, with its middle held. A reconstruction may have been missed, and no other thickness was tried.", "The values leave out spin–orbit coupling."], "values": {"mean_surface_energy_J_per_m2": 2.56, "work_function_eV": [4.37, 4.99], "mean_tensile_surface_stress_averaged_over_directions_N_per_m": 1.0, "outer_atoms_move_out_from_slab_middle_A": [{"Ga": 0.04}, {"Ta": -0.06}]}, "structure": {"cell": {"a": 3.095, "c": 18.964}, "sites": [["Ta", "2a", 0, 0, 0], ["Ta", "4f", "1/3", "2/3", 0.1354], ["Ga", "2b", 0, 0, 0.25], ["C", "4f", "1/3", "2/3", 0.5689]], "relaxed_in": "r²SCAN", "starting_structure": "a calculated one, made by putting other elements into a structure from the Materials Project or the Crystallography Open Database and relaxing it with the learned potential PET-OMat", "slab": {"atoms": 12, "thickness_A": 19.0, "surface_cell": {"a": 3.1, "b": 3.1, "gamma": 120.0}}}, "ground_state": {"method": "r²SCAN", "program": "dft", "energy_above_hull_meV_per_atom": 0, "magnetic_order": "none"}, "run_times": {"this_property": ["The learned potential PET-OMat, first guess at the structure, which DFT may not use (12 atoms): 10 s on 4 vCPUs (AMD EPYC).", "The learned potential PET-OMat, screening and relaxations of candidate slabs, 4 runs: from 38 s to 2.5 min (both of those: at most 112 atoms, 1 face) on 16 vCPUs, summing to 6.1 min.", "r²SCAN relaxation in a fixed cell (48 atoms, 24 k-points, cell with vacuum, 7 steps): 5.1 min on 4 vCPUs (Intel Xeon Platinum 8488C).", "r²SCAN relaxation in a fixed cell, 2 runs (cell with vacuum, 5 steps): 10 s (12 atoms, 144 k-points) and 84 s (48 atoms, 24 k-points) on 16 vCPUs (AMD EPYC).", "r²SCAN single point, 5 runs: from 21 s (12 atoms, 1,296 k-points) to 2.7 min (12 atoms, 1,350 k-points) on 4 vCPUs, summing to 6.7 min.", "r²SCAN single point (48 atoms, 54 k-points, cell with vacuum): 1.9 min on 16 vCPUs (AMD EPYC).", "Together these used 3.3 vCPU-hours.", "These runs were for 3 cuts of its faces together."]}}